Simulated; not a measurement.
{"formula": "CsLiMnCl4", "space_group": "P2_1/m", "property": "magnetic ground state among collinear orders", "method": {"name": "r²SCAN+U+rVV10 (U = 1.7 eV on Mn)", "program": "dft", "known_error": "On oxides and halides with a U in our tests, it told rightly whether a magnet has a net moment or is an antiferromagnet in 158 of 184, missed measured ordered moments by 0.3 μB on average, and gave an order to 10 of 11 that really have none. Its competing phases and elements may have used any of our builds. Put on one zero, their energies agreed within 0.13 meV per atom in nine of ten, but about one magnetic run in fifty ended in another state."}, "notes": ["The moments are spins alone, and a site's is that within a sphere whose radius is about 0.4 of its atom's shortest bond.", "A label such as Cl1 counts that element's sites, in the structure's order.", "In our tests on five chlorides and bromides, the gap in r²SCAN with a U was up to 1.5 eV too narrow."], "caution": "Some of these results are doubtful; see the notes after them.", "values": {"magnetic_order": "antiferromagnetic", "kind_of_order_is_decided_in_this_method": true, "net_moment_μB_per_formula_unit": 0.0, "site_moments_μB": {"Mn": [4.32, -4.32], "Cl1": [0.04, -0.04], "Cl3": [0.03, -0.03]}, "list_of_orders": [{"order": "the ground state's order (spins opposed in all of the Mn–Mn pairs at 5.20 Å, all at 5.52 Å, none at 6.15 Å and half at 7.15 Å)", "energy_meV_per_magnetic_atom": -2.9}, {"order": "spins opposed in all of the Mn–Mn pairs at 5.20 Å, all at 5.52 Å, none at 6.15 Å and none at 7.15 Å", "energy_meV_per_magnetic_atom": -2.7}, {"order": "spins opposed in all of the Mn–Mn pairs at 5.20 Å, none at 5.52 Å, all at 6.15 Å and half at 7.15 Å", "energy_meV_per_magnetic_atom": -1.8}, {"order": "spins opposed in all of the Mn–Mn pairs at 5.20 Å, none at 5.52 Å, all at 6.15 Å and none at 7.15 Å", "energy_meV_per_magnetic_atom": -1.6}, {"order": "parallel spins", "energy_meV_per_magnetic_atom": 0}]}, "structure": {"cell": {"a": 6.149, "b": 7.149, "c": 9.023, "beta": 105.26}, "sites": [["Cs", "2e", 0.242, 0.25, 0.4156], ["Li", "2e", 0.1682, 0.25, 0.8282], ["Mn", "2e", 0.6709, 0.25, 0.8545], ["Cl", "2e", 0.8269, 0.25, 0.629], ["Cl", "2e", 1.0194, 0.25, 0.038], ["Cl", "4f", 0.402, 0.0038, 0.7868]], "relaxed_in": "r²SCAN+U+rVV10 (U = 1.7 eV on Mn)", "starting_structure": "a calculated one from the Alexandria database"}, "ground_state": {"method": "r²SCAN+U+rVV10", "program": "dft", "energy_above_hull_meV_per_atom": 94}, "notes_on_the_results": {"notes": ["By their coarse meshes of k-points, the list's energies can be several meV off.", "Spins are opposed in all of the Mn–Mn pairs at 5.20 Å and in all at 5.52 Å. The spins form alternating (010) layers, 3.6 Å apart.", "This is the lowest state found from 15 collinear starts. The list's distances and energies, per Mn, are from rougher runs with fewer k-points, on the structure relaxed from parallel spins. With the full k-points, and relaxed only where that promised a gain, this state lies 2.9 meV per Mn below parallel spins. Relaxing this order promised next to no gain, so its structure is the one to which the parallel start relaxed. The list leaves out further states, from −1.6 up."]}}